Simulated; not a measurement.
{"formula": "Ca2Ni6AlSi", "space_group": "R-3", "property": "Bader charges", "method": {"name": "r²SCAN, with Bader's analysis of the density", "program": "our DFT code", "known_error": "In our tests on over 100 crystals, our DFT code's and VASP's mean charges of an element differed by 0.01 e in the median, and by about 0.3 e at most, in perchlorates, where our DFT code's match a calculation with all the electrons."}, "notes": ["A Bader charge is not an oxidation state: in a salt it's usually smaller, and in an alloy it also counts how the atoms share the space.", "Our own script averages the atoms' charges, and gives any maximum of the density on a bond between two like atoms of a non-metal or metalloid to those atoms.", "Electrons between the atoms, as in an electride, count as an atom's unless the density has a maximum there."], "structure": {"cell": {"a": 5.995, "c": 15.105}, "sites": [["Ca", "6c", 0, 0, 0.3026], ["Ni", "18f", 0.0514, 0.2517, 0.1327], ["Al", "3a", 0, 0, 0], ["Si", "3b", 0, 0, 0.5]], "relaxed_in": "r²SCAN", "starting_structure": "a calculated one from the Alexandria database"}, "values": {"mean_charges_e": {"Ca": 1.38, "Ni": -0.73, "Al": 1.5, "Si": 0.1}, "mean_basin_volumes_Å3": {"Ca": 14.2, "Ni": 17.0, "Al": 10.6, "Si": 15.6}}, "ground_state": {"method": "r²SCAN", "program": "our DFT code", "energy_above_hull_meV_per_atom": 99, "magnetic_order": "none"}, "run_times": {"this_property": ["Our DFT code, r²SCAN single point with Bader charges (10 atoms, 9×9×9 k-mesh): 13 s on 16 vCPUs (AMD EPYC)."]}}